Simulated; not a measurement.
{"formula": "Mg3Ir4Al", "space_group": "P4/mmm", "property": "orbital make-up of the electronic states", "method": {"name": "r²SCAN, with Löwdin's projections of the states", "program": "our DFT code", "known_error": "In our tests on 61 crystals, our DFT code and VASP agreed within 0.05 eV on a centre and 1 point on a share nine times in ten, but another choice of orbitals often changes a share by 10 to 60% of itself, and typically moves a centre by 0.1 eV, or by 0.3 for an early metal's d and 0.7 for a metal's p."}, "notes": ["Our DFT code projects the states on free atoms' orbitals, made orthogonal by Löwdin's method, and our own script averages over energy, so counts and shares are approximate.", "A shell's centre is the mean energy of the middle 80% of its filled states, over all its element's atoms, and its marks are the means around their 10% and 90% points. Its count includes its share of the bonds, so a formally empty shell has one too.", "Energies are from the Fermi level, and states are counted down to −12 eV, or −17 for Al 3p. A shell may have gaps between its marks, so its centre is a mean and needn't be a level. Weight in a distant band can pull a mark far out, and the centre too.", "Densities of states are of both spins, and are converged to about 5%, except beside narrow peaks and in dips. Those at the Fermi level are averaged over about 0.1 eV, so beside a steep edge they take in its tail.", "The rest of the states lies in shells that aren't named, such as most elements' outer s, or in no orbital, as between the atoms. Most metals' empty p shells aren't projected on, so their neighbours' counts and shares take in part of that weight.", "These states are calculated without spin–orbit coupling, which would split Ir 5d."], "values": {"filled_shells": {"Ir 5d": {"electrons_per_atom": 8.4, "centre_eV": -2.24, "lower_mark_eV": -4.4, "upper_mark_eV": -0.6}, "Al 3p": {"electrons_per_atom": 2.3, "centre_eV": -4.26, "lower_mark_eV": -7.6, "upper_mark_eV": -0.9}}, "states_at_the_fermi_level_per_eV_per_atom": 0.45, "mean_states_per_eV_per_atom_in_ranges_from_the_fermi_level": {"−1.5 to 0 eV": 1.14, "−0.3 to 0 eV": 0.66, "0 to 0.3 eV": 0.35, "0 to 1.5 eV": 0.21}, "shares_at_the_fermi_level_percent": {"Ir 5d": 70, "Al 3p": 5, "the rest": 25}, "states_at_the_fermi_level_per_eV_per_atom_of_its_element": {"Ir 5d": 0.63, "Al 3p": 0.19}}, "structure": {"cell": {"a": 3.04, "c": 12.444}, "sites": [["Mg", "1a", 0, 0, 0], ["Mg", "2g", 0, 0, 0.2538], ["Ir", "2h", 0.5, 0.5, 0.1279], ["Ir", "2h", 0.5, 0.5, 0.3846], ["Al", "1b", 0, 0, 0.5]], "relaxed_in": "r²SCAN", "starting_structure": "a calculated one from the Alexandria database"}, "ground_state": {"method": "r²SCAN", "program": "our DFT code", "energy_above_hull_meV_per_atom": 57, "magnetic_order": "none"}, "notes_on_the_results": {"notes": ["Within 1.5 eV of the Fermi level the density of states, per eV and atom and averaged over about 0.1 eV, is highest (1.46) at −1.10 eV. Within 1.5 eV of the Fermi level it is lowest (0.14) at +1.25 eV."]}, "run_times": {"this_property": ["Our DFT code, r²SCAN single point with density of states (8 atoms, 432 k-points, 2,904-point k-mesh for the density of states): 13 s on 16 vCPUs (AMD EPYC)."]}}